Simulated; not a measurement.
{"formula": "Na2CeNp2S6", "space_group": "C2/m", "property": "effective masses", "method": {"name": "r²SCAN+rVV10 without spin–orbit coupling or phonons, as the bare bands' conductivity masses, averaged over each edge's carriers at 300 K", "program": "The DFT code and BoltzTraP2 26.3.1"}, "notes": ["A carrier's mass is the harmonic mean over directions.", "The distance to the next band is the least at one k-point, among the states within 0.1 eV of the edge.", "A density-of-states mass is that of one band with both spins which would hold as many carriers.", "The moments are held in their order, which a real crystal may have lost at 300 K. Another order, even of nearly the same energy, can halve or double a heavy mass.", "In reality an actinide's 5f bands are much changed by spin–orbit coupling and by correlation, which are left out, so the figures for any edge that is made of them are only a rough guide.", "Coordinates of k are in the reciprocal axes of the conventional cell.", "The remaining notes are on the crystal's structure and ground state.", "r²SCAN leaves the 4f electron of trivalent Ce at the Fermi level, which can make an insulator a metal. A partly filled 4f shell has several states in r²SCAN, and a calculation can end in one that is up to 0.1 eV per atom above the lowest.", "A partly filled 5f shell has several states in r²SCAN, and a calculation can end in one that is up to 0.1 eV per atom above the lowest, with another gap and another ranking of the magnetic orders.", "The ground state's moments on neptunium are the spins alone, without the orbital moments that spin–orbit coupling brings. The real moments on neptunium, and their order, may be quite different, or they may vanish.", "r²SCAN puts the filled 5f levels of neptunium too high and the empty ones too low, so the real gap may be much wider than r²SCAN's.", "With spin–orbit coupling a gap in r²SCAN+rVV10 is usually too narrow, so it needn't be nearer the real one than the gap without.", "r²SCAN+rVV10 can choose the wrong magnetic order, or give one to a crystal that really has none."], "caution": "Some of these results are doubtful; see the notes after them.", "structure": {"cell": {"a": 7.051, "b": 12.204, "c": 6.902, "beta": 109.78}, "sites": [["Na", "4g", 0, 0.1679, 0], ["Ce", "2c", 0, 0, 0.5], ["Np", "4h", 0, 0.3353, 0.5], ["S", "4i", 0.2525, 0, 0.2703], ["S", "8j", 0.2396, 0.1693, 0.7267]], "relaxed_in": "r²SCAN+rVV10", "starting_structure": "a calculated one from the Alexandria database"}, "values": {"electron_mass_mₑ": 1.6, "electron_masses_by_direction_mₑ": {"along a": 1.0, "along b": 1.1, "normal to the ab plane": 31}, "electron_density_of_states_mass_mₑ": 1.8, "effective_density_of_conduction_states_at_300_K_per_cm3": 6.2e+19, "conduction_bottom_at": "zone-boundary point k = (0, 1, 0.5)", "distance_to_the_next_conduction_band_of_its_spin_eV": 0.05, "distance_to_the_conduction_bottom_of_the_other_spin_eV": 0.78, "hole_mass_mₑ": 6.7, "hole_masses_by_direction_mₑ": {"along b": 4.8, "at 2° from a": 4.9, "at 2° from the normal to the ab plane": 31}, "hole_density_of_states_mass_mₑ": 8.7, "effective_density_of_valence_states_at_300_K_per_cm3": 6.5e+20, "valence_top_at": "near k = (0, 0.7, 0)", "distance_to_the_next_valence_band_of_its_spin_eV": 0.0, "distance_to_the_valence_top_of_the_other_spin_eV": 1.67}, "ground_state": {"method": "r²SCAN+rVV10", "program": "dft", "energy_above_hull_meV_per_atom": 56, "magnetic_order": "ferromagnetic", "kind_of_order_is_decided_in_this_method": false}, "notes_on_the_results": {"notes": ["Spin–orbit coupling, which is left out, takes much of r²SCAN+rVV10's gap, so the real masses may be far from these, and even several times lighter.", "HSE06 leaves no gap, so the real crystal may be a semimetal without these band edges.", "The conduction band may be cerium's 4f, which r²SCAN misplaces.", "The remaining notes are on the crystal's structure and ground state.", "The magnetic order is undecided, since the lowest states are too close to rank with confidence."], "on_the_method": {"known_error": "We have no test on magnets or on bands as narrow as its holes', whose masses depend strongly on the functional, and whose real carriers often hop as small polarons."}}, "run_times": {"this_property": ["r²SCAN+rVV10 single point with band energies, 5 runs (11 atoms, 192 k-points, spin-polarised): from 3.3 min to 5.0 min (both of those: bands at 320 k-points) on 16 vCPUs (Intel Xeon), summing to 20 min.", "BoltzTraP2, band interpolation and Boltzmann transport (11 atoms, 9 bands, 582 irreducible k-points): 11 s on 4 vCPUs (Intel Xeon).", "Together these used 5.4 vCPU-hours."]}}